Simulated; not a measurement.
{"formula": "HgCdTe2", "space_group": "P3m1", "property": "point defect", "of": {"defect": "Te on Hg's site"}, "method": {"name": "HSE06 supercell at one k-point, with the atoms held where r²SCAN+rVV10 left them after a search in PBEsol, and corrected for its size", "program": "VASP 6.6.1, with our DFT code for the band gap and the permittivities, and pydefect 0.10.1 for the correction", "known_error": "This sort of defect wasn't checked systematically, but donors' levels deeper than 0.1 eV were 0.3 eV from measured ones on average, and anion vacancies' 0.5 eV."}, "notes": ["Only the nearest neighbours are listed, so longer bonds may be left out.", "The remaining notes are on the crystal's structure and ground state.", "With spin–orbit coupling a gap in r²SCAN+rVV10 is usually too narrow, so it needn't be nearer the real one than the gap without."], "caution": "Some of these results are doubtful; see the notes after them.", "values": {"host_band_gap_eV": 0.61, "stable_charges": [2, 1, 0], "further_charges_may_be_stable": true, "transition_levels": [{"charges": "+2/+1", "above_valence_band_eV": 0.11, "below_conduction_band_eV": 0.5}, {"charges": "+1/0", "above_valence_band_eV": 0.24, "below_conduction_band_eV": 0.38}]}, "structure": {"cell": {"a": 4.606, "c": 7.556}, "sites": [["Hg", "1a", 0, 0, 0], ["Cd", "1b", "1/3", "2/3", 0.4985], ["Te", "1a", 0, 0, 0.3747], ["Te", "1b", "1/3", "2/3", 0.8731]], "relaxed_in": "r²SCAN+rVV10", "starting_structure": "a calculated one from the Open Quantum Materials Database"}, "ground_state": {"method": "r²SCAN+rVV10", "program": "our DFT code", "energy_above_hull_meV_per_atom": 9, "magnetic_order": "none"}, "notes_on_the_results": {"notes": ["Charges from +4 to 0 were calculated, in a supercell of 48 atoms whose images lie 11.9 Å apart. There, at one mean-value k-point, away from Γ, VASP relaxed 19 defect structures with PBEsol, and then, with r²SCAN+rVV10, the best at each charge that the defect held. A relaxation stops, often at its first step in the second functional, once it is predicted to gain under 4 meV more in the first or 8 meV in the second, and that gain is counted. One that runs out of steps may have up to 50 meV left. The size correction (after Kumagai and Oba) uses a static permittivity of 14.0 to 14.4 by axis, from our DFT code's perturbation theory with r²SCAN. That functional gives this crystal a direct gap of only 0.24 eV, so the permittivity is a rough one, from a coarse k-mesh that avoids the points of high symmetry.", "VASP then ran HSE06 on four of the defect's structures and on the perfect cell, with the atoms held. Those are the states that were stable in r²SCAN or might become so, and the hybrid hasn't tested any other charge. The valence-band top is the perfect cell's highest level, moved by r²SCAN's step from its k-point to the true top, and the gap of 0.6 eV is HSE06's by our DFT code. Spin–orbit coupling is left out, and may narrow that gap by up to a few tenths of an eV.", "As the Fermi level rises through the gap, the defect's charge goes from +2 to +1, then 0. (+2/+1) lies 0.11 eV above the valence-band top and 0.50 eV below the conduction-band bottom. (+1/0) lies 0.24 eV above the valence-band top and 0.38 eV below the conduction-band bottom. No negative state was found to be stable in the gap.", "Counting from the valence-band top, the study from r²SCAN+rVV10's energies, in the same gap, has (+2/+1) at 0.03 eV; (+1/0) at 0.23 eV.", "At a charge of +2, it has 4 Te at 2.91 to 3.05 Å, where Hg had 4 Te at 2.83 Å. At a charge of +1, with one unpaired electron and 80% of the atoms' spin on two Te, it has 4 Te at 2.91 to 3.40 Å, where Hg had 4 Te at 2.83 Å, and lies 0.7 Å off the site. At a charge of 0, it has 3 Te at 2.92 to 2.96 Å, where Hg had 4 Te at 2.83 Å (of which 1 Te is now 3.72 Å away), and lies 1.1 Å off the site.", "No run was made at a negative charge, since the search stops where PBEsol shows no level of the defect's own for more electrons, so such a state isn't ruled out. That near the valence-band top, and at so high a charge, (+2/+1) may not lie in the gap at all, given the error of the correction for the cell's size.", "The charge +1 is stable by only 0.07 eV, which is within this method's error, so it may not be stable at all.", "Another form of this crystal is 5 meV per atom lower, so this one may be unstable to a distortion that this supercell can't hold.", "The remaining notes are on the crystal's structure and ground state.", "In r²SCAN+rVV10, a gap as narrow as this crystal's is often half the real one, or less."]}, "run_times": {"this_property": ["Our DFT code, r²SCAN single point, 2 runs (4 atoms): 4 s (75 k-points) and 8 s (320 k-points) on 4 vCPUs (AMD EPYC).", "Our DFT code, r²SCAN single point with band energies, 4 runs (4 atoms, 196 k-points): from 7 s (bands at 7 k-points) to 11 s (bands at 117 k-points) on 4 vCPUs (AMD EPYC), summing to 35 s.", "Our DFT code, HSE06 single point (4 atoms, 144 k-points): 26 s on 16 vCPUs (AMD EPYC).", "Our DFT code, HSE06 single point with band energies (4 atoms, 144 k-points, bands at 4 k-points): 45 s on 16 vCPUs (AMD EPYC).", "Our DFT code, r²SCAN DFPT permittivity and Born charges with their ground state (4 atoms, 75 k-points): 2.5 min on 4 vCPUs (AMD EPYC).", "Our DFT code, r²SCAN DFPT Γ-point phonons with their ground state (4 atoms, 75 k-points): 6.7 min on 4 vCPUs (AMD EPYC).", "pydefect, finite-size charge corrections, 27 runs: 1 to 4 s each on 4 vCPUs, summing to 65 s.", "Its runs, timed or not, include those on the perfect crystal, and the semilocal search for the defect's structures."]}}